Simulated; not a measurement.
{"material": "amorphous P₁₀Se₇₇S₁₃", "family": "infrared chalcogenide glasses", "design": {"base": "Se", "second": "P", "second_percent": 10, "third": "S", "third_percent": 13, "fourth": null, "fourth_percent": 0}, "nominal_atomic_percent": {"P": 10.0, "S": 13.0, "Se": 77.0}, "method": "One cell of this glass, which learned potentials quenched from the melt and DFT then relaxed. One cell's values scatter about the glass's. The melts were cooled under a load, which was chosen to bring six trial glasses near their measured densities. So fast a quench leaves more disorder than a real glass has, and the composition may really crystallise or unmix. VASP then calculated the cells in r²SCAN+rVV10 at one k-point, without spin. A learned potential proposes how the ions follow a strain or a field, and directions in which it slides are pinned. That can leave one cell's modulus a fifth too high. The moduli are Voigt's averages, an upper bound. Neighbours are counted within 0.4 Å of the sum of their covalent radii but not across four-membered rings, and their means are over the atoms. The mean bond length averages each kind of bond's median. The formation energy is from the elements' crystals and molecules, with no correction. The electrons' responses are plain r²SCAN's. The spectrum is of independent electrons on a finer mesh, with the empty bands raised by HSE06's shift. Tauc's line is fitted where α is 100,000 to 400,000 per cm. The index is at 1550 nm, from that spectrum alone. The index leaves out the defects' absorption, below the Tauc gap or under 0.25 eV in r²SCAN. A nearly gapless cell's index can be a fifth from the others'.", "check_against_measurements": {"summary": "Against measurements on chalcogenide films and glasses, this method's mean error, and its root-mean-square error in a change, were: density 3% low and 4% (32 cases, and 1 with no value); Young's modulus 14% low and 20% (32 cases); index 7% high and 11% (18 cases); dielectric constant κ 4% high and 24% (8 cases, and 2 with no value); Tauc gap 22% low and 29% (27 cases). Over amorphous materials of all sorts, they were 1% high and 2% for 50 bond lengths, and 1% high and 13% for 53 coordination numbers. Between like materials the Tauc gap did no better than predicting no change. There were too few cases to judge dielectric constant κ. No formation energy or thermal conductivity was compared.", "properties": {"density": {"bar": "met", "least_change_taken_as_resolved": "10%"}, "Young's modulus": {"bar": "missed, with an error in a change of 20%, against a bar of 13% and 44% for predicting no change", "least_change_taken_as_resolved": "22%"}, "refractive index": {"bar": "missed, with an error in a change of 11%, against a bar of 3.5% and 22% for predicting no change", "least_change_taken_as_resolved": "13%"}, "mean bond length": {"bar": "missed, with an error in a change of 2.7% among films, against a bar of 2% and 22% for predicting no change", "least_change_taken_as_resolved": "4%"}, "mean coordination number": {"bar": "missed, with an error in a change of 13% (15% among films), against a bar of 10% and 69% for predicting no change", "least_change_taken_as_resolved": "17%"}}, "failed": {"Tauc gap, between like materials": "an error in a change of 29%, against a bar of 9% and 24% for predicting no change"}}, "atoms_in_the_cell": {"P": 10, "S": 13, "Se": 77}, "density_g_per_cm3": 3.706, "youngs_modulus_gpa": 11.61, "mean_coordination": 2.12, "mean_bond_length_angstrom": 2.297, "formation_energy_ev_per_atom": 0.068, "static_dielectric_constant": 8.517, "refractive_index": 2.535, "tauc_gap_ev": 1.593, "bulk_modulus_gpa": 9.695, "shear_modulus_gpa": 4.464, "electronic_dielectric_constant": 6.291, "hse06_gap_between_levels_at_gamma_ev": 1.759, "failures": [], "structure_from_the_learned_potential": {"cubic_cell_side_angstrom": 14.432, "positions_angstrom": {"P": [[13.51, 6.74, 1.444], [10.315, 12.986, 0.853], [13.534, 13.191, 14.111], [11.585, 6.565, 9.17], [10.388, 0.821, 5.349], [4.018, 10.267, 10.72], [5.035, 4.236, 3.538], [4.463, 8.54, 7.76], [3.347, 1.244, 2.65], [14.122, 4.486, 10.787]], "S": [[5.927, 13.73, 9.396], [2.176, 9.314, 11.326], [5.281, 8.688, 10.84], [13.662, 7.324, 3.469], [8.75, 3.936, 8.769], [2.923, 1.554, 0.605], [10.551, 8.015, 4.861], [8.354, 4.811, 14.222], [0.528, 5.204, 1.679], [1.995, 8.545, 1.2], [9.564, 11.264, 14.302], [5.117, 6.174, 3.399], [1.603, 8.926, 5.619]], "Se": [[0.6, 6.293, 11.343], [3.251, 13.912, 14.381], [6.72, 12.435, 12.851], [6.594, 8.279, 7.352], [7.815, 10.108, 10.538], [11.576, 0.272, 10.115], [4.054, 5.605, 0.355], [9.182, 7.046, 3.45], [2.709, 2.858, 6.935], [2.257, 4.986, 6.026], [11.552, 10.268, 13.89], [10.32, 11.833, 4.58], [13.84, 9.435, 8.802], [1.702, 6.226, 7.908], [9.748, 7.231, 11.89], [5.643, 1.136, 2.661], [11.536, 14.156, 13.684], [3.725, 10.569, 8.401], [6.533, 11.024, 5.662], [9.244, 0.269, 9.799], [5.731, 3.35, 5.467], [2.91, 3.397, 3.23], [12.221, 8.977, 3.797], [9.509, 13.331, 6.14], [10.356, 10.486, 8.151], [8.758, 2.517, 10.433], [8.571, 2.114, 5.041], [4.391, 14.282, 10.875], [7.295, 4.973, 12.313], [5.915, 0.779, 7.787], [12.742, 3.427, 12.258], [3.564, 4.797, 12.607], [14.364, 2.578, 13.713], [6.16, 3.274, 1.859], [9.323, 1.788, 1.526], [12.902, 11.38, 0.966], [1.136, 10.864, 12.462], [9.872, 3.158, 14.146], [9.948, 11.124, 10.429], [3.746, 8.314, 5.633], [11.655, 6.417, 0.549], [7.525, 10.245, 3.715], [3.643, 6.909, 9.141], [2.361, 13.464, 9.017], [3.693, 7.875, 14.388], [0.643, 13.893, 10.504], [0.736, 2.275, 7.988], [1.37, 12.416, 6.36], [14.387, 14.203, 1.555], [12.739, 13.014, 4.727], [11.712, 0.341, 3.572], [4.572, 14.087, 6.173], [11.681, 1.932, 6.853], [10.315, 5.0, 3.209], [0.595, 14.202, 5.164], [5.459, 3.458, 12.323], [0.08, 8.251, 0.109], [1.47, 10.77, 4.488], [6.041, 13.186, 4.661], [4.92, 11.175, 13.63], [5.742, 9.42, 2.403], [13.041, 7.573, 7.682], [1.783, 12.78, 1.516], [12.012, 7.493, 11.178], [4.857, 11.425, 1.554], [12.477, 0.022, 7.976], [5.967, 0.233, 12.718], [1.249, 2.92, 10.209], [12.526, 4.447, 9.172], [8.423, 7.858, 10.094], [8.375, 14.229, 0.703], [6.304, 5.58, 6.61], [6.536, 4.571, 8.658], [13.824, 3.346, 1.426], [12.525, 11.14, 7.781], [14.058, 11.823, 10.928], [9.747, 4.124, 5.348]]}}, "structure_relaxed_by_dft": {"cubic_cell_side_angstrom": 14.503, "positions_angstrom": {"P": [[13.498, 6.711, 1.408], [10.339, 13.142, 0.666], [13.572, 13.289, 14.104], [11.871, 6.428, 8.809], [10.425, 0.792, 5.622], [4.278, 9.88, 11.367], [5.045, 4.385, 3.687], [4.684, 8.728, 8.094], [3.625, 1.269, 2.667], [14.408, 4.456, 10.91]], "S": [[6.145, 13.847, 9.002], [2.227, 9.239, 11.495], [5.265, 8.142, 11.432], [13.551, 7.402, 3.417], [8.872, 4.147, 8.903], [2.903, 1.654, 0.708], [10.357, 8.122, 4.549], [8.374, 4.808, 14.027], [0.378, 5.109, 1.725], [1.835, 8.649, 1.251], [9.559, 11.33, 14.374], [4.89, 6.316, 3.717], [1.885, 9.464, 5.565]], "Se": [[0.729, 6.207, 11.683], [3.088, 14.104, 14.439], [6.615, 12.253, 12.992], [6.757, 8.263, 7.602], [7.95, 9.617, 11.086], [11.646, 0.044, 10.137], [3.843, 5.69, 0.56], [9.085, 6.89, 3.25], [3.139, 3.341, 7.423], [2.194, 5.088, 6.218], [11.546, 10.319, 13.855], [10.005, 11.874, 4.965], [13.871, 9.422, 8.383], [1.686, 6.73, 7.836], [10.366, 6.832, 11.807], [5.909, 1.413, 2.471], [11.538, 14.152, 13.491], [4.582, 10.681, 9.167], [6.904, 11.404, 5.66], [9.435, 0.382, 9.607], [5.951, 3.469, 5.493], [2.996, 3.31, 3.449], [12.036, 9.017, 3.423], [9.885, 13.395, 6.772], [10.176, 10.523, 8.482], [8.895, 2.597, 10.432], [8.592, 2.093, 5.18], [4.549, 13.962, 10.552], [7.073, 4.788, 12.25], [5.755, 0.985, 7.608], [12.771, 3.425, 12.123], [3.425, 4.7, 12.928], [14.176, 2.525, 13.782], [6.179, 3.655, 1.883], [9.326, 1.828, 1.358], [12.951, 11.422, 0.814], [1.221, 10.918, 12.51], [9.848, 3.135, 13.984], [9.935, 10.853, 10.843], [4.039, 9.003, 5.937], [11.662, 6.323, 0.5], [7.318, 10.165, 3.71], [3.549, 7.072, 9.217], [2.068, 12.542, 8.115], [3.567, 7.96, 0.086], [0.861, 13.456, 9.876], [1.372, 2.152, 8.406], [0.538, 13.001, 6.213], [14.257, 14.25, 1.584], [12.134, 12.562, 4.237], [11.31, 0.181, 3.627], [4.718, 14.357, 5.802], [11.734, 2.078, 7.0], [10.348, 4.904, 3.226], [1.003, 0.48, 5.294], [5.304, 3.298, 12.73], [14.473, 8.252, 0.106], [1.829, 11.45, 4.684], [6.578, 13.567, 4.646], [4.723, 11.163, 13.841], [5.273, 9.672, 2.713], [12.886, 7.671, 7.174], [1.687, 12.923, 1.509], [12.129, 7.815, 10.54], [4.676, 11.713, 1.712], [12.932, 0.438, 8.103], [5.848, 14.427, 12.436], [1.498, 2.764, 10.662], [13.23, 4.486, 8.971], [8.561, 7.386, 10.47], [8.366, 14.326, 0.521], [6.382, 5.739, 6.72], [6.633, 4.601, 8.72], [13.605, 3.361, 1.384], [12.322, 11.204, 7.976], [14.201, 11.664, 10.886], [9.776, 4.124, 5.395]]}}, "run_times": ["melt and quench on a learned NEP in LAMMPS, and an anneal on PET-MAD-S 1.6, 6 runs (100 atoms): 872 to 1,520 s each on 4 vCPUs (AMD EPYC).", "r²SCAN+rVV10 relaxation in VASP, 6 runs (100 atoms): 655 to 2,177 s each on 16 vCPUs (AMD EPYC).", "r²SCAN response to a field in VASP, 2 runs (100 atoms): 1,219 to 3,023 s each on 16 vCPUs (AMD EPYC, Intel Xeon).", "r²SCAN+rVV10 force constants in VASP, 2 runs (100 atoms): 894 to 921 s each on 16 vCPUs (AMD EPYC).", "r²SCAN+rVV10 elastic constants in VASP, 6 runs (100 atoms): 582 to 1,234 s each on 16 vCPUs (AMD EPYC, Intel Xeon).", "HSE06 levels in VASP, 4 runs (100 atoms): 105 to 237 s each on 16 vCPUs (AMD EPYC).", "r²SCAN optical spectrum in VASP, 4 runs (100 atoms): 459 to 1,060 s each on 16 vCPUs (AMD EPYC, Intel Xeon).", "r²SCAN response to a field in VASP, with no result, 2 runs: 69 to 10,355 s each on 16 vCPUs (AMD EPYC)."]}